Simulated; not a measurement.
{"formula": "Pb3WO6", "space_group": "P2_1/c", "property": "electric field gradients and quadrupole couplings", "method": {"name": "r²SCAN+rVV10", "program": "dft", "known_error": "In our tests on 74 crystals, 83 quadrupole couplings of various elements lay typically 10% from the measured ones, and within 25% four times in five, though small ones can be far off."}, "notes": ["The gradients are for atoms at rest. Vzz is the tensor's principal value of largest size. A coupling is the size of eQVzz/h, for the isotope's tabulated quadrupole moment Q (Stone, IAEA, INDC(NDS)-0833, 2021). A site's number counts its element's sites in the structure's order.", "Spin–orbit coupling is left out, which can move the gradients at and beside Pb and W. In our tests it moved some heavy elements' by next to nothing, and Bi's in Bi₂Se₃ by over half.", "The remaining notes are on the crystal's structure and ground state.", "A real form can lie above another if it is made at high pressure or temperature. DFT can also misrank two forms, as r²SCAN puts rutile above anatase, and hcp Co above bcc.", "The gap in r²SCAN+rVV10 is typically 20 to 30% too narrow, by our tests.", "With spin–orbit coupling a gap in r²SCAN+rVV10 is usually too narrow, so it needn't be nearer the real one than the gap without."], "caution": "Some of these results are doubtful; see the notes after them.", "structure": {"cell": {"a": 7.912, "b": 8.583, "c": 10.009, "beta": 93.29}, "sites": [["Pb", "4e", -0.0054, 0.2007, 0.502], ["Pb", "4e", 0.2278, 0.5045, 0.7374], ["Pb", "4e", 0.2874, -0.0345, 0.7867], ["W", "4e", 0.4907, 0.6932, 0.0107], ["O", "4e", 0.0434, -0.0042, 0.6412], ["O", "4e", 0.2629, 0.6745, 0.9069], ["O", "4e", 0.3052, 0.1889, 0.3879], ["O", "4e", 0.3571, 0.7533, 0.1483], ["O", "4e", 0.448, 0.0328, 0.6124], ["O", "4e", 0.5433, 0.6366, 0.4211]], "relaxed_in": "r²SCAN+rVV10", "starting_structure": "a calculated one from the Materials Project"}, "values": {"sites": {"Pb1": {"Vzz_1e21_V_per_m2": -46.2, "asymmetry": 0.55}, "Pb2": {"Vzz_1e21_V_per_m2": -36.1, "asymmetry": 0.79}, "Pb3": {"Vzz_1e21_V_per_m2": 24.2, "asymmetry": 0.77}, "W": {"Vzz_1e21_V_per_m2": 20.9, "asymmetry": 0.56}, "O1": {"Vzz_1e21_V_per_m2": 3.75, "asymmetry": 0.86, "Vzz_axis": "along b", "isotope": "17O", "quadrupole_coupling_size_MHz": 2.32, "highest_NQR_line_MHz": 0.628}, "O2": {"Vzz_1e21_V_per_m2": -2.2, "asymmetry": 0.54, "Vzz_axis": "at 90° to its shortest bond (to W)", "isotope": "17O", "quadrupole_coupling_size_MHz": 1.36, "highest_NQR_line_MHz": 0.389}, "O3": {"Vzz_1e21_V_per_m2": 1.46, "asymmetry": 0.6, "Vzz_axis": "at 46° to its shortest bond (to W)", "isotope": "17O", "quadrupole_coupling_size_MHz": 0.903, "highest_NQR_line_MHz": 0.255}, "O4": {"Vzz_1e21_V_per_m2": -2.84, "asymmetry": 0.29, "Vzz_axis": "at 87° to its shortest bond (to W)", "isotope": "17O", "quadrupole_coupling_size_MHz": 1.76, "highest_NQR_line_MHz": 0.518}, "O5": {"Vzz_1e21_V_per_m2": 4.7, "asymmetry": 0.6, "Vzz_axis": "at 24° to its shortest bond (to W)", "isotope": "17O", "quadrupole_coupling_size_MHz": 2.91, "highest_NQR_line_MHz": 0.824}, "O6": {"Vzz_1e21_V_per_m2": -1.57, "asymmetry": 0.17, "Vzz_axis": "at 33° to its shortest bond (to W)", "isotope": "17O", "quadrupole_coupling_size_MHz": 0.969, "highest_NQR_line_MHz": 0.289}}}, "ground_state": {"method": "r²SCAN+rVV10", "program": "dft", "energy_above_hull_meV_per_atom": 45, "magnetic_order": "none"}, "notes_on_the_results": {"notes": ["By Löwdin's projections, O1's p orbital along the axis of Vzz holds 1.60 electrons, and the two across it 1.69 each on average; O4's p orbital along the axis of Vzz holds 1.70 electrons, and the two across it 1.61 each on average; O5's p orbital along the axis of Vzz holds 1.56 electrons, and the two across it 1.71 each on average. These counts move charge from anions to cations, so they compare only between sites with like neighbours, and to about 0.03 electron. In our tests an imbalance of under 0.2 electron followed the gradient poorly.", "We haven't compared a gradient at Pb1, Pb2, Pb3 and W with measurement, so the known error doesn't cover it.", "Where the asymmetry is near 1, Vzz's sign and axis say little.", "The remaining notes are on the crystal's structure and ground state.", "The crystal's relaxation moved far from the starting structure.", "The crystal's strongest bonds, judged by their lengths, formed chains before its relaxation, and now form a three-dimensional network.", "The crystal lies 45 meV per atom above another structure of this formula, one built by analogy with a form of Pb₃UO₆, in space group Pna2_1.", "The ground state's band edges weren't searched for again with spin–orbit coupling, so its gap with that may be too wide."]}, "run_times": {"this_property": ["r²SCAN+rVV10 single point with electric field gradients (40 atoms, 60 k-points): 35 s on 16 vCPUs (AMD EPYC).", "r²SCAN+rVV10 single point (40 atoms, 60 k-points): 44 s on 16 vCPUs (AMD EPYC).", "Together these used 21 vCPU-minutes."]}}